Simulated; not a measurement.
{"formula": "YRuAl", "space_group": "Pnma", "property": "orbital make-up of the electronic states", "method": {"name": "r²SCAN, with Löwdin's projections of the states", "program": "our DFT code", "known_error": "In our tests on 61 crystals, our DFT code and VASP agreed within 0.05 eV on a centre and 1 point on a share nine times in ten, but another choice of orbitals often changes a share by 10 to 60% of itself, and typically moves a centre by 0.1 eV, or by 0.3 for an early metal's d and 0.7 for a metal's p."}, "notes": ["Our DFT code projects the states on free atoms' orbitals, made orthogonal by Löwdin's method, and our own script averages over energy, so counts and shares are approximate.", "A shell's centre is the mean energy of the middle 80% of its filled states, over all its element's atoms, and its marks are the means around their 10% and 90% points. Its count includes its share of the bonds, so a formally empty shell has one too.", "Energies are from the Fermi level, and states are counted down to −12 eV, or −17 for Y 4d and Al 3p. A shell may have gaps between its marks, so its centre is a mean and needn't be a level. Weight in a distant band can pull a mark far out, and the centre too.", "Densities of states are of both spins, and are converged to about 5%, except beside narrow peaks and in dips. Those at the Fermi level are averaged over about 0.1 eV, so beside a steep edge they take in its tail.", "The rest of the states lies in shells that aren't named, such as most elements' outer s, or in no orbital, as between the atoms. Most metals' empty p shells aren't projected on, so their neighbours' counts and shares take in part of that weight.", "The d shell of Y is wide enough to take in part of the neighbours' states, so its weight in the filled states and at the Fermi level can be too high."], "structure": {"cell": {"a": 6.964, "b": 4.043, "c": 8.065}, "sites": [["Y", "4c", 0.0297, 0.25, 0.1777], ["Ru", "4c", 0.2724, 0.25, 0.8717], ["Al", "4c", 0.1377, 0.25, 0.5555]], "relaxed_in": "r²SCAN", "starting_structure": "a calculated one from the Open Quantum Materials Database"}, "values": {"filled_shells": {"Y 4d": {"electrons_per_atom": 2.0, "centre_eV": -2.34, "lower_mark_eV": -5.0, "upper_mark_eV": -0.6}, "Ru 4d": {"electrons_per_atom": 7.7, "centre_eV": -1.95, "lower_mark_eV": -3.5, "upper_mark_eV": -0.9}, "Al 3p": {"electrons_per_atom": 2.0, "centre_eV": -2.95, "lower_mark_eV": -5.4, "upper_mark_eV": -0.8}}, "states_at_the_fermi_level_per_eV_per_atom": 0.64, "mean_states_per_eV_per_atom_in_ranges_from_the_fermi_level": {"−1.5 to 0 eV": 0.9, "−0.3 to 0 eV": 0.5, "0 to 0.3 eV": 0.61, "0 to 1.5 eV": 0.64}, "shares_at_the_fermi_level_percent": {"Ru 4d": 35, "Y 4d": 27, "Al 3p": 26, "the rest": 12}, "states_at_the_fermi_level_per_eV_per_atom_of_its_element": {"Y 4d": 0.51, "Ru 4d": 0.67, "Al 3p": 0.5}}, "ground_state": {"method": "r²SCAN", "program": "our DFT code", "energy_above_hull_meV_per_atom": 9, "magnetic_order": "none"}, "notes_on_the_results": {"notes": ["Within 1.5 eV of the Fermi level the density of states, per eV and atom and averaged over about 0.1 eV, is highest (2.18) at −1.35 eV. It stays above half of that from −2.28 to −1.18 eV, which reaches beyond those 1.5 eV. Within 1.5 eV of the Fermi level it is lowest (0.41) at −0.40 eV.", "The remaining notes are on the crystal's structure and ground state.", "An estimate puts this formula's other structure higher. It rests on a stored DFT result in VASP's r²SCAN, shifted by a fit to the scale of our DFT code's r²SCAN. Only the shift depends on a structure that a learned potential relaxed."]}, "run_times": {"this_property": ["Our DFT code, r²SCAN single point with density of states (12 atoms, 225 k-points, 1,280-point k-mesh for the density of states): 27 s on 16 vCPUs (AMD EPYC)."]}}